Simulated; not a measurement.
{"formula": "La2Ni3AlSi4", "space_group": "P-4m2", "property": "electric field gradients and quadrupole couplings", "method": {"name": "r²SCAN", "program": "our DFT code", "known_error": "In our tests on 74 crystals, 83 quadrupole couplings of various elements lay typically 10% from the measured ones, and within 25% four times in five, though small ones can be far off."}, "notes": ["The gradients are for atoms at rest. Vzz is the tensor's principal value of largest size. A coupling is the size of eQVzz/h, for the isotope's tabulated quadrupole moment Q (Stone, IAEA, INDC(NDS)-0833, 2021). A site's number counts its element's sites in the structure's order."], "caution": "Some of these results are doubtful; see the notes after them.", "structure": {"cell": {"a": 4.079, "c": 10.015}, "sites": [["La", "2g", 0, 0.5, 0.2605], ["Ni", "1a", 0, 0, 0], ["Ni", "2g", 0, 0.5, 0.6159], ["Al", "1b", 0.5, 0.5, 0], ["Si", "1c", 0.5, 0.5, 0.5], ["Si", "1d", 0, 0, 0.5], ["Si", "2g", 0, 0.5, 0.8564]], "relaxed_in": "r²SCAN", "starting_structure": "a calculated one from the Alexandria database"}, "values": {"sites": {"La": {"Vzz_1e21_V_per_m2": 6.37, "asymmetry": 0.48, "isotope": "139La", "quadrupole_coupling_size_MHz": 31.7, "highest_NQR_line_MHz": 6.64}, "Ni1": {"Vzz_1e21_V_per_m2": -1.4, "asymmetry": 0.0, "isotope": "61Ni", "quadrupole_coupling_size_MHz": 5.5, "highest_NQR_line_MHz": 2.75}, "Ni2": {"Vzz_1e21_V_per_m2": -0.72, "asymmetry": 0.79, "isotope": "61Ni", "quadrupole_coupling_size_MHz": 2.84, "highest_NQR_line_MHz": 1.56}, "Al": {"Vzz_1e21_V_per_m2": -1.46, "asymmetry": 0.0, "Vzz_axis": "along c", "isotope": "27Al", "quadrupole_coupling_size_MHz": 5.17, "highest_NQR_line_MHz": 1.55}, "Si1": {"Vzz_1e21_V_per_m2": -3.96, "asymmetry": 0.0}, "Si2": {"Vzz_1e21_V_per_m2": -4.15, "asymmetry": 0.0}, "Si3": {"Vzz_1e21_V_per_m2": -0.41, "asymmetry": 0.16}}}, "ground_state": {"method": "r²SCAN", "program": "our DFT code", "energy_above_hull_meV_per_atom": 35, "magnetic_order": "none"}, "notes_on_the_results": {"notes": ["By Löwdin's projections, Al's p orbital along the axis of Vzz holds 0.76 electrons, and the two across it 0.74 each on average. These counts move charge from anions to cations, so they compare only between sites with like neighbours, and to about 0.03 electron. In our tests an imbalance of under 0.2 electron followed the gradient poorly.", "The gradient at Ni1 and Ni2 is less sure than the known error says. In our repeats of gradients over 0.3 × 10²¹ V/m² that passed our other checks, our DFT code's and VASP's sizes differed by over a quarter at 17 of 48 sites of Ni and 12 of 44 of Ir, against 4% of all others.", "At La, Ni1, Ni2, Si1, Si2 and Si3, a coarser mesh of k-points may change the gradient by up to a quarter, or by 0.04 × 10²¹ V/m² where it is small."]}, "run_times": {"this_property": ["Our DFT code, r²SCAN single point with electric field gradients (10 atoms, 2,312 k-points): 28 s on 16 vCPUs (AMD EPYC).", "Our DFT code, r²SCAN single point with electric field gradients (10 atoms, 1,152 k-points): 59 s on 4 vCPUs (AMD EPYC).", "Our DFT code, r²SCAN single point (10 atoms, 576 k-points): 42 s on 4 vCPUs (AMD EPYC).", "Together these used 14 vCPU-minutes."]}}